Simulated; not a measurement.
{"formula": "PtAsP", "space_group": "P2_13", "property": "spin–orbit splittings at the band edges", "method": {"name": "r²SCAN with spin–orbit coupling", "program": "dft", "known_error": "In our tests on 11 semiconductors with no atom heavier than tellurium, r²SCAN's split-off energies were typically 5% under the measured ones (in Carrier and Wei, arXiv:cond-mat/0403409), while its gaps are usually too narrow, and its spin splittings have had only one test against measurement (Sakano et al., arXiv:1205.3005)."}, "notes": ["The bands, and so the gap, were made self-consistent with spin–orbit coupling, with no atom moved.", "Coordinates of k are in the reciprocal axes of the conventional cell."], "values": {"r²SCAN_gap_without_the_coupling_eV": 0.81, "r²SCAN_gap_with_the_coupling_eV": 0.79, "valence_top_at": "near k = (0.38, 0.36, 0)", "conduction_bottom_at": "R", "valence_spin_splitting_meV": 50, "conduction_spin_splitting_meV": 0}, "structure": {"cell": {"a": 5.866}, "sites": [["Pt", "4a", 0.2591, 0.2591, 0.2591], ["As", "4a", 0.636, 0.636, 0.636], ["P", "4a", 0.8628, 0.8628, 0.8628]], "relaxed_in": "r²SCAN", "starting_structure": "a calculated one from the Materials Project"}, "ground_state": {"method": "r²SCAN", "program": "dft", "energy_above_hull_meV_per_atom": 17, "magnetic_order": "none"}, "notes_on_the_results": {"notes": ["Without the coupling, neither edge is a threefold level that lies clear of the other bands, so no split-off energy is given.", "Spins at the valence edge: the band's two branches lie 50 meV apart. The edge lies 0.194 Å⁻¹ from M, where time reversal makes them meet, and 550 meV higher than the band there. That is more than the splitting, so the edge has been moved by something else, and no linear coefficient describes it.", "Spins at the conduction edge: the band's two branches lie within 1 meV of each other. At R the level is fourfold, or nearly, so no one linear coefficient describes it.", "The remaining notes are on the crystal's structure and ground state.", "At its size, the gap in r²SCAN is typically 20 to 40% too narrow, by our tests, and can be under half the real one."]}, "run_times": {"this_property": ["r²SCAN+SOC single point with band energies (12 atoms, 5×5×5 k-mesh, with a search for the band edges over many further k-points): 34 s on 16 vCPUs (AMD EPYC)."]}}